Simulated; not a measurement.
{"kind": "a ferroelectric domain wall in a random alloy", "material": "Hf₀.₈₂₁Ti₀.₁₇₉O₂", "phase": "the polar orthorhombic phase (Pca2₁), with its long axis a, its polar and spacer layers of oxygen stacked along b, and its polar axis c. Its non-polar parent is taken as the cubic fluorite", "condition": "on its own relaxed lattice", "wall": "180° wall on (010), with the tetragonal pattern reversed and the polar layers in register, which is locally Pbca", "domains": "B is A under the operation (a,b,−c) about a cation's site of the cubic fluorite. The tetragonal pattern is the oxygen columns' alternating shift along a.", "route": "As the wall moves, the threefold oxygens pass through the cations' plane, into the next tetrahedron along c. A layer that is half switched shears towards the monoclinic phase, and isn't counted as a form of this wall.", "method": "Plane-wave PAW DFT at 0 K, with no applied field and no zero-point energy, in the DFT code, whose builds are named with the runs below. The main method is r²SCAN+rVV10, on whose forces the structures were relaxed. The periodic cell has 168 sites and two walls, and is 35 Å long. It holds one random arrangement (number 1), with the guests spread evenly over the planes, and its lattice is the single domain's, relaxed in the host's shape. The wall's energy is the mean of four walls, from two cells in which the domains have changed places, so that the alloy's local preference for either domain cancels. One wall was then put at four places, 5.0 Å apart, which climbing elastic bands join. The learned potential PET-MAD proposed starts and steps. It relaxed 6 shaken copies of each single domain, 11 of each place of the wall and several starting paths for each band, and DFT tried the lowest. A copy of a single domain in which a row had reversed wasn't counted, though in a rich alloy one can be lower. The values in r²SCAN, PBEsol, LDA and HSE06 are single points on the main method's structures, stretched as each one's lattice of the pure host is, which tend to agree better than separate relaxations would. In a rich alloy the pure host's stretch leaves the other methods under stress. The DFT code's energies are on a shifted 2×2×1 k-mesh, at a cutoff of 540 eV (510 in HSE06). Its search for lower electronic states was on for each of those points, which were closed shells, without spin.", "numerical_checks": "One arrangement in a small cell is only a sample. Along one series of AlScN the wall's energy strayed from a smooth trend by up to about 20%. Barriers hold only for the cell that is named, since in AlN eight lone defects' effects on one changed by 100% of their mean size, on average, in a cell of twice the area.", "series": ["The 180° wall on (010), with the tetragonal pattern reversed and the polar layers in register, which is locally Pbca, moving so that the threefold oxygens pass through the cations' plane, into the next tetrahedron along c, in HfO₂ alloyed with Ti, in arrangement 1, changing the share of its Hf that is replaced", "The 180° wall on (010), with the tetragonal pattern reversed and the polar layers in register, which is locally Pbca, moving so that the threefold oxygens pass through the cations' plane, into the next tetrahedron along c, in HfO₂ with about 19% of its Hf replaced, in arrangement 1, changing the guests"], "lab_check": "No measured wall energy, barrier or binding energy was found for HfO₂ or ZrO₂, so these values are unchecked. Of the first twelve 180° walls calculated in Hf₀.₅Zr₀.₅O₂, the main method's lowest is the one that is locally Pbca, which is the one that has been imaged (PMC8814215). That is a weak test, since earlier calculations agree. A preprint's line scans find more La at two of HfO₂'s walls than in the domains (arXiv:2603.15041), and our mark, set beforehand, was that La paired with a vacancy binds by over 0.05 eV at more than half of the walls. It does so at four of the six that were calculated, one of them by only 0.07 eV, and the other two give no binding, since the vacancy hops. That too is weak, as it tests only a sign, and our rule for telling a hop was settled after those runs.", "wall_energy_mJ_per_m2": {"r²SCAN+rVV10": -13, "r²SCAN": 1, "PBEsol": -8, "LDA": -20, "HSE06": 12}, "mean_barrier_of_the_three_steps_in_both_directions_mJ_per_m2": {"r²SCAN+rVV10": 223, "r²SCAN": 239, "PBEsol": 216, "LDA": 217, "HSE06": 268}, "agreement": "The methods disagree on the sign of the wall's energy, and span 160% of the largest value. The methods agree on the sign of the mean barrier to one step of the wall, and span 19% of the largest value.", "frame": "The wall lies in the xy plane, with the domain A above it and B below, and a step moves it upwards, so that B grows. From the non-polar parent, A's cations are shifted against its anions towards +x, and B's towards −x, and at a 90° wall both towards +z as well. A row is a line of atoms along x.", "steps": [{"band": 1, "cations_beside_the_oxygens_that_move": {"Hf": 7, "Ti": 1}, "barrier_upwards_and_downwards_eV": {"r²SCAN+rVV10": [0.819, 0.84], "r²SCAN": [0.86, 0.933], "PBEsol": [0.8, 0.801], "LDA": [0.816, 0.749], "HSE06": [0.939, 1.083]}}, {"band": 2, "cations_beside_the_oxygens_that_move": {"Hf": 6, "Ti": 2}, "barrier_upwards_and_downwards_eV": {"r²SCAN+rVV10": [0.706, 0.65], "r²SCAN": [0.776, 0.669], "PBEsol": [0.669, 0.63], "LDA": [0.64, 0.663], "HSE06": [0.895, 0.719]}}, {"band": 3, "cations_beside_the_oxygens_that_move": {"Hf": 7, "Ti": 1}, "barrier_upwards_and_downwards_eV": {"r²SCAN+rVV10": [0.641, 0.712], "r²SCAN": [0.68, 0.779], "PBEsol": [0.627, 0.684], "LDA": [0.639, 0.661], "HSE06": [0.746, 0.884]}}], "in_r²SCAN+rVV10": {"lattice_Å": {"a": 5.216, "b": 4.962, "c": 5.004}, "shift_between_the_domains_as_a_share_of_the_pure_host's": 1.026, "wall's_area_in_the_cell_Å2": 52.2, "pure_host's_wall_energy_mJ_per_m2": -39, "bonds_and_charges": {"about": "An ion's neighbours are the counter-ions within 1.27 times the mean of its three shortest bonds.", "in_a_single_domain": {"O": {"least_and_most_Bader_charge": [-1.37, -1.21]}, "Hf": {"ions_by_number_of_neighbours": {"7": 46}, "shortest_mean_longest_bond_Å": [1.998, 2.14, 2.368], "least_and_most_Bader_charge": [2.72, 2.74]}, "Ti": {"ions_by_number_of_neighbours": {"6": 3, "7": 7}, "shortest_mean_longest_bond_Å": [1.842, 2.056, 2.432], "least_and_most_Bader_charge": [2.35, 2.37]}}, "within_2.9_Å_of_the_walls": {"O": {"least_and_most_Bader_charge": [-1.38, -1.25]}, "Hf": {"ions_by_number_of_neighbours": {"7": 16}, "shortest_mean_longest_bond_Å": [1.998, 2.14, 2.244], "least_and_most_Bader_charge": [2.73, 2.73]}}}, "about_the_shift_between_the_domains": "It's the oxygens' travel on this route, which grows as the polar distortion weakens."}, "gap_on_the_k-mesh,_which_misses_Γ,_in_a_single_domain_and_with_the_walls_eV": {"r²SCAN+rVV10": [3.37, 3.35], "HSE06": [4.61, 4.58]}, "structure_in_r²SCAN+rVV10": {"about": "The atoms within 2.9 Å of the plane where the domains were joined, in Å.", "cell": [[5.004, 5.216, 0.0], [-5.004, 5.216, 0.0], [-0.007, -0.028, 34.671]], "atoms": ["O -0.676 1.933 -2.109", "O -3.169 5.874 -2.240", "O -0.758 4.568 -2.874", "O 1.750 3.319 -2.809", "O -0.657 7.187 -2.065", "O -3.187 0.676 -2.111", "O -5.731 4.520 -2.834", "Hf -0.041 0.163 -1.157", "Hf 2.474 2.438 -1.166", "Hf -0.030 5.383 -1.178", "Hf -2.527 2.434 -1.182", "O 1.229 1.343 0.165", "O -1.282 6.453 0.225", "O 1.178 3.851 -0.148", "O 3.667 3.965 -0.169", "O 1.226 6.574 0.243", "O -1.277 1.241 0.226", "O -3.821 3.851 -0.254", "O -1.310 3.965 -0.225", "Hf -0.061 2.763 1.179", "Hf -2.556 5.028 1.135", "Hf -0.071 7.984 1.148", "Hf 2.421 5.051 1.188", "O 0.705 1.945 2.858", "O -1.871 5.902 2.864", "O 0.529 4.589 2.226", "O 3.055 3.247 2.222", "O 0.594 7.138 2.857", "O -1.828 0.679 2.834", "O -4.397 4.534 2.080", "O -1.918 3.263 2.091"]}, "run_times": ["r²SCAN+rVV10 relaxation of the unit cell, with starts or steps proposed by the learned potential PET-MAD, and its Berry phases (12 atoms): 73 s on 8 vCPUs (AMD EPYC).", "r²SCAN+rVV10 relaxations and elastic bands of a clean wall in the DFT code, with starts or steps proposed by the learned potential PET-MAD (84 atoms): 2,595 s on 8 vCPUs (AMD EPYC).", "r²SCAN+rVV10 single points, with a search for lower electronic states (84 atoms): 558 s on 8 vCPUs (AMD EPYC).", "r²SCAN+rVV10 relaxations of the alloy's two single domains, in the DFT code, with starts or steps proposed by the learned potential PET-MAD (168 atoms): 819 s on 16 vCPUs (AMD EPYC 9755).", "r²SCAN+rVV10 relaxations of the alloy with the wall at one place, in the DFT code, with starts or steps proposed by the learned potential PET-MAD, 5 runs (168 atoms): 165 to 373 s each on 16 vCPUs (AMD EPYC, Intel Xeon).", "r²SCAN+rVV10 elastic bands of one step of the wall, in the DFT code, with starts or steps proposed by the learned potential PET-MAD, 3 runs (168 atoms): 2,300 to 4,792 s each on 16 vCPUs (Intel Xeon).", "r²SCAN+rVV10 single points, with a search for lower electronic states (168 atoms): 2,775 s on 16 vCPUs (Intel Xeon).", "r²SCAN relaxation of the unit cell, with starts or steps proposed by the learned potential PET-MAD, and its Berry phases (12 atoms): 61 s on 8 vCPUs (AMD EPYC).", "r²SCAN single points, with a search for lower electronic states (168 atoms): 2,685 s on 16 vCPUs (Intel Xeon).", "PBEsol relaxation of the unit cell, with starts or steps proposed by the learned potential PET-MAD, and its Berry phases (12 atoms): 63 s on 8 vCPUs (AMD EPYC).", "PBEsol single points, with a search for lower electronic states (168 atoms): 373 s on 16 vCPUs (AMD EPYC).", "LDA relaxation of the unit cell, with starts or steps proposed by the learned potential PET-MAD, and its Berry phases (12 atoms): 55 s on 8 vCPUs (AMD EPYC).", "LDA single points, with a search for lower electronic states (168 atoms): 457 s on 16 vCPUs (Intel Xeon).", "HSE06 relaxation of the unit cell, with starts or steps proposed by the learned potential PET-MAD (12 atoms): 63 s on 8 vCPUs (AMD EPYC).", "HSE06 single points, with a search for lower electronic states (168 atoms): 15,982 s on 16 vCPUs (Intel Xeon)."]}